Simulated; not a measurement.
{"formula": "Y5ZrIn6", "space_group": "C2/m", "property": "orbital make-up of the electronic states", "method": {"name": "r²SCAN, with Löwdin's projections of the states", "program": "our DFT code", "known_error": "In our tests on 61 crystals, our DFT code and VASP agreed within 0.05 eV on a centre and 1 point on a share nine times in ten, but another choice of orbitals often changes a share by 10 to 60% of itself, and typically moves a centre by 0.1 eV, or by 0.3 for an early metal's d and 0.7 for a metal's p."}, "notes": ["Our DFT code projects the states on free atoms' orbitals, made orthogonal by Löwdin's method, and our own script averages over energy, so counts and shares are approximate.", "A shell's centre is the mean energy of the middle 80% of its filled states, over all its element's atoms, and its marks are the means around their 10% and 90% points. Its count includes its share of the bonds, so a formally empty shell has one too.", "Energies are from the Fermi level, and states are counted down to −17 eV. A shell may have gaps between its marks, so its centre is a mean and needn't be a level. Weight in a distant band can pull a mark far out, and the centre too.", "Densities of states are of both spins, and are converged to about 5%, except beside narrow peaks and in dips. Those at the Fermi level are averaged over about 0.1 eV, so beside a steep edge they take in its tail.", "The rest of the states lies in shells that aren't named, such as most elements' outer s, or in no orbital, as between the atoms. Most metals' empty p shells aren't projected on, so their neighbours' counts and shares take in part of that weight.", "The d shell of Y is wide enough to take in part of the neighbours' states, so its weight in the filled states and at the Fermi level can be too high.", "These states are calculated without spin–orbit coupling, which would split In 5p.", "The remaining notes are on the crystal's structure and ground state.", "r²SCAN can give a metal moments that are too large, or that the real one lacks, and can choose the wrong order."], "caution": "The crystal's structure or ground state is in some doubt; see the notes after the results.", "structure": {"cell": {"a": 16.297, "b": 6.751, "c": 5.597, "beta": 94.22}, "sites": [["Y", "2a", 0, 0, 0], ["Y", "4i", 0.1683, 0, 0.6796], ["Y", "4i", 0.333, 0, 0.3166], ["Zr", "2b", 0, 0.5, 0], ["In", "4h", 0, 0.2599, 0.5], ["In", "8j", 0.161, 0.2556, 0.1808]], "relaxed_in": "r²SCAN", "starting_structure": "a calculated one from the Alexandria database"}, "values": {"filled_shells": {"Y 4d": {"electrons_per_atom": 2.1, "centre_eV": -1.85, "lower_mark_eV": -5.4, "upper_mark_eV": -0.3}, "Zr 4d": {"electrons_per_atom": 3.0, "centre_eV": -1.56, "lower_mark_eV": -4.4, "upper_mark_eV": -0.3}, "In 5s": {"electrons_per_atom": 1.1, "centre_eV": -5.82, "lower_mark_eV": -7.6, "upper_mark_eV": -3.0}, "In 5p": {"electrons_per_atom": 2.2, "centre_eV": -2.27, "lower_mark_eV": -5.7, "upper_mark_eV": -0.7}}, "states_at_the_fermi_level_per_eV_per_atom": 0.51, "mean_states_per_eV_per_atom_in_ranges_from_the_fermi_level": {"−1.5 to 0 eV": 0.68, "−0.3 to 0 eV": 0.55, "0 to 0.3 eV": 0.52, "0 to 1.5 eV": 0.65}, "shares_at_the_fermi_level_percent": {"Y 4d": 56, "In 5p": 23, "Zr 4d": 14, "In 5s": 4, "the rest": 4}, "states_at_the_fermi_level_per_eV_per_atom_of_its_element": {"Y 4d": 0.69, "Zr 4d": 0.85, "In 5s": 0.036, "In 5p": 0.23}}, "ground_state": {"method": "r²SCAN", "program": "our DFT code", "energy_above_hull_meV_per_atom": 30, "magnetic_order": "antiferromagnetic"}, "notes_on_the_results": {"notes": ["Within 1.5 eV of the Fermi level the density of states, per eV and atom and averaged over about 0.1 eV, is highest (0.95) at −1.20 eV. Within 1.5 eV of the Fermi level it is lowest (0.48) at +0.30 eV.", "The remaining notes are on the crystal's structure and ground state.", "Relaxing the crystal in its magnetic order failed or led to another order, so its structure is not its own minimum."]}, "run_times": {"this_property": ["Our DFT code, r²SCAN single point with density of states (24 atoms, 6×6×6 k-mesh, 12×12×12 k-mesh for the density of states, spin-polarised): 16 min on 16 vCPUs (AMD EPYC)."]}}